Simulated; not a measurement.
{"formula": "Sc8GaAl2", "space_group": "Immm", "property": "relaxed structure and formation energy", "method": {"name": "r²SCAN", "program": "dft", "known_error": "On alloys and other crystals with few anions or none in our tests, it missed measured formation enthalpies by 0.05 eV per atom and volumes by 1.5% on average. Its competing phases and elements may have used any of our builds. Put on one zero, their energies agreed within 0.13 meV per atom in nine of ten, but about one magnetic run in fifty ended in another state."}, "notes": ["A learned potential took the relaxation's first steps, and DFT finished it. No distortion of lower symmetry was looked for, except any that an order of spins or orbitals brings, so the crystal may be unstable against one.", "The hull is built from a list of measured and predicted phases of these elements, in the same method. Most of those were relaxed by a learned potential and then loosely by DFT, which in a few left the potential's cell as it was.", "In our tests the cohesive energies of 22 transition metals missed by 0.4 eV per atom on average, and a compound carries its elements' errors in proportion.", "The states at the Fermi level are averaged over about 0.1 eV.", "A label such as Sc1 counts that element's sites, in the structure's order.", "The formation energy is relative to hcp Sc (ferromagnetic in r²SCAN, unlike the real metal; the moments lower that metal by about 40 meV per Sc atom), α-Ga and fcc Al.", "Our list of phases has no other structure of this formula, so none was compared.", "r²SCAN can give a metal moments that are too large, or that the real one lacks, and can choose the wrong order."], "values": {"formation_energy_eV_per_atom": -0.268, "energy_above_hull_meV_per_atom": 95, "cohesive_energy_eV_per_atom": 4.11, "band_gap_eV": 0.0, "states_at_fermi_level_per_eV_per_atom": 0.67, "unenhanced_sommerfeld_coefficient_mJ_per_K2_per_mol_of_atoms": 1.59, "density_g_per_cm3": 3.33, "volume_Å3_per_atom": 21.92, "magnetic_order": "antiferromagnetic", "kind_of_order_is_decided_in_this_method": true, "net_moment_μB_per_formula_unit": 0.0, "dimensions_of_bonding": 3, "is_polar": false, "nearest_neighbours_Å": {"Sc–Al": 2.9, "Sc–Ga": 2.98, "Sc–Sc": 2.99}, "neighbours": {"Sc1": "7 Sc (1 at 2.99, 2 at 3.04 and 4 at 3.16 Å), 2 Al at 3.06 Å and 2 Ga at 3.23 Å", "Sc2": "8 Sc (2 at 3.04, 4 at 3.14 and 2 at 3.18 Å), 2 Ga at 3.13 Å and 2 Al at 3.20 Å [distorted cuboctahedron]", "Sc3": "3 Al (2 at 2.90 and 1 at 2.99 Å), 1 Ga at 2.98 Å and 8 Sc at 3.14 to 3.60 Å", "Ga": "12 Sc (4 at 2.98, 4 at 3.13 and 4 at 3.23 Å) [cuboctahedron]", "Al": "10 Sc at 2.90 to 3.20 Å"}, "lowest_mixture_of_other_formulas": [{"formula": "Sc3Al", "space_group": "P6_3/mmc", "share_of_atoms": 0.727, "formation_energy_eV_per_atom": -0.295, "structure_is_from": "the Materials Project"}, {"formula": "Sc2Ga", "space_group": "P6_3/mmc", "share_of_atoms": 0.273, "formation_energy_eV_per_atom": -0.543, "structure_is_by_analogy": true}], "energy_above_that_mixture_meV_per_atom": 95}, "structure": {"cell": {"a": 4.685, "b": 7.43, "c": 13.853}, "sites": [["Sc", "4g", 0, 0.2987, 0], ["Sc", "4i", 0, 0, 0.1498], ["Sc", "8l", 0, 0.2187, 0.347], ["Ga", "2b", 0, 0.5, 0.5], ["Al", "4j", 0.5, 0, 0.3075]], "relaxed_in": "r²SCAN", "before_relaxation": {"source": "a calculated one from the Alexandria database", "space_group": "Immm", "cell": {"a": 4.67, "b": 7.622, "c": 13.525}, "sites": [["Sc", "4g", 0, 0.3095, 0], ["Sc", "4i", 0, 0, 0.1436], ["Sc", "8l", 0, 0.2164, 0.3426], ["Ga", "2b", 0, 0.5, 0.5], ["Al", "4j", 0.5, 0, 0.3066]]}}, "run_times": {"relaxation_and_ground_state": ["The learned potential PET-MAD, first guess at the structure, which DFT may not use (11 atoms): 22 s on 4 vCPUs (AMD EPYC).", "r²SCAN single point, 19 runs (11 atoms): from 19 s (135 k-points, light settings) to 2.0 min (135 k-points, spin-polarised, light settings) on 4 vCPUs (Intel Xeon), summing to 19 min.", "r²SCAN single point, 46 runs (spin-polarised): from 8 s (11 atoms, 135 k-points, light settings) to 87 s (22 atoms, 216 k-points) on 16 vCPUs, summing to 19 min.", "r²SCAN relaxation, 2 runs (spin-polarised): 35 s (11 atoms, 192 k-points, 7 steps) and 84 s (22 atoms, 80 k-points, 5 steps) on 16 vCPUs (Intel Xeon).", "r²SCAN single point (11 atoms, 135 k-points, spin-polarised, light settings): 63 s on 16 vCPUs (Intel Xeon).", "r²SCAN single point with band energies (22 atoms, 216 k-points, bands at 108 k-points, spin-polarised): 49 s on 16 vCPUs (AMD EPYC).", "Together these used 7.5 vCPU-hours."]}}